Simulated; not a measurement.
{"formula": "ZnZr8N4", "space_group": "I4/m", "property": "electric field gradients and quadrupole couplings", "method": {"name": "r²SCAN", "program": "dft", "known_error": "In our tests on 74 crystals, 83 quadrupole couplings of various elements lay typically 10% from the measured ones, and within 25% four times in five, though small ones can be far off."}, "notes": ["The gradients are for atoms at rest. Vzz is the tensor's principal value of largest size. A coupling is the size of eQVzz/h, for the isotope's tabulated quadrupole moment Q (Stone, IAEA, INDC(NDS)-0833, 2021). A site's number counts its element's sites in the structure's order."], "caution": "Some of these results are doubtful; see the notes after them.", "structure": {"cell": {"a": 11.313, "c": 3.293}, "sites": [["Zn", "2a", 0, 0, 0], ["Zr", "8h", 0.0413, 0.3397, 0], ["Zr", "8h", 0.3177, 0.355, 0], ["N", "8h", 0.1545, 0.6833, 0]], "relaxed_in": "r²SCAN", "starting_structure": "a calculated one from the Alexandria database"}, "values": {"sites": {"Zn": {"Vzz_1e21_V_per_m2": 1.28, "asymmetry": 0.0, "isotope": "67Zn", "quadrupole_coupling_size_MHz": 3.78, "highest_NQR_line_MHz": 1.13}, "Zr1": {"Vzz_1e21_V_per_m2": 8.34, "asymmetry": 0.38, "isotope": "91Zr", "quadrupole_coupling_size_MHz": 35.5, "highest_NQR_line_MHz": 10.4}, "Zr2": {"Vzz_1e21_V_per_m2": -2.95, "asymmetry": 0.89, "isotope": "91Zr", "quadrupole_coupling_size_MHz": 12.5, "highest_NQR_line_MHz": 3.38}, "N": {"Vzz_1e21_V_per_m2": -0.54, "asymmetry": 0.44, "Vzz_axis": "at right angles to c (towards a neighbouring Zr)", "isotope": "14N", "quadrupole_coupling_size_MHz": 0.267, "highest_NQR_line_MHz": 0.229}}}, "ground_state": {"method": "r²SCAN", "program": "dft", "energy_above_hull_meV_per_atom": 75, "magnetic_order": "none"}, "notes_on_the_results": {"notes": ["By Löwdin's projections, N's p orbital along the axis of Vzz holds 1.40 electrons, and the two across it 1.39 each on average. These counts move charge from anions to cations, so they compare only between sites with like neighbours, and to about 0.03 electron. In our tests an imbalance of under 0.2 electron followed the gradient poorly.", "At Zn, Zr1 and Zr2, a coarser mesh of k-points may change the gradient by up to a quarter, or by 0.04 × 10²¹ V/m² where it is small.", "Where the asymmetry is near 1, Vzz's sign and axis say little."]}, "run_times": {"this_property": ["r²SCAN single point with electric field gradients, 2 runs (13 atoms): 10 s (625 k-points) and 16 s (1,029 k-points) on 16 vCPUs (AMD EPYC).", "r²SCAN single point (13 atoms, 625 k-points): 12 s on 16 vCPUs (AMD EPYC).", "Together these used 10 vCPU-minutes."]}}